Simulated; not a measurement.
{"formula": "Y6In5Sn", "space_group": "Immm", "property": "optical response and colour of a metal", "method": {"name": "r²SCAN", "program": "dft", "known_error": "In our tests on 21 metals, its reflectance near 633 nm missed the measured one by 4 percentage points in the median, but by 19 to 28 in copper, TiN and AuAl₂, and in an earlier test by 38 in VN."}, "notes": ["The spectrum is that of independent particles, without local fields or spin–orbit coupling. The free electrons' damping isn't calculated, but taken as 0.1 eV. The transitions between bands are smeared by 0.1 eV, and their lifetimes, which would smooth peaks and dips, are left out.", "A reflectance is a flat surface's at normal incidence, and the colour is that of its mirror reflection in daylight. They and ε are means over polarisations. The film is free-standing and has that mean ε, and the sunlight is AM1.5G. The sphere is far smaller than the wavelength, and a value for a range is a mean over photon energy.", "The lowest plasmon is taken as the first energy at which ε₁ rises through zero with an ε₂ under 2, or under 5 if that zero is sharp. The strongest peak of energy loss can lie far higher. Over 8 eV ε₁ often grazes zero, so the plasmon can be many eV wide, and another zero could have counted. Its energy hasn't been tested against measurement."], "values": {"unscreened_plasma_energy_of_free_electrons_eV": 3.8, "least_unscreened_plasma_energy_over_polarisations_eV": 3.59, "polarisation_of_plasmon_and_onset": "none, as they are those of the mean ε", "lowest_plasmon_eV": 12.62, "interband_onset_eV": null, "reflectance_percent": {"450 nm": 61, "550 nm": 60, "633 nm": 60, "650 nm": 60}, "permittivity_at_633_nm": {"ε1": -4.5, "ε2": 24}, "interband_ε2": {"0.5 eV": 28, "0.75 eV": 29, "1 eV": 41, "1.25 eV": 40, "1.5 eV": 31, "2 eV": 23, "3 eV": 11, "5 eV": 5.8}, "plasmonic_quality_−ε1/ε2_at_633_nm": 0.19, "colour_CIELAB": {"L*": 82, "a*": 0, "b*": -1, "C*": 1}, "sunlight_absorbed_by_an_opaque_piece_percent": 38, "daylight_through_a_10_nm_film_percent": 20, "width_of_hyperbolic_range_eV": 0.0, "absorption_of_a_small_sphere_in_water_um2_per_um3": {"400 to 700 nm": 15, "700 to 1350 nm": 4.2}, "mean_interband_ε2_from_800_to_2500_nm": 34}, "structure": {"cell": {"a": 5.343, "b": 7.435, "c": 16.041}, "sites": [["Y", "4g", 0, 0.2533, 0], ["Y", "8l", 0, 0.248, 0.335], ["In", "2b", 0, 0.5, 0.5], ["In", "4i", 0, 0, 0.1661], ["In", "4j", 0.5, 0, 0.3281], ["Sn", "2c", 0.5, 0.5, 0]], "relaxed_in": "r²SCAN", "starting_structure": "a calculated one from the Alexandria database"}, "ground_state": {"method": "r²SCAN", "program": "dft", "energy_above_hull_meV_per_atom": 80, "magnetic_order": "none"}, "notes_on_the_results": {"notes": ["The free electrons' plasma energy is 3.80 eV (4.0 along a, 3.8 along b and 3.6 along c). The mean ε₁ first rises through zero at 0.67 eV, but with an ε₂ of 32 that is too damped to count as a plasmon. The lowest zero that is sharp, or has little loss, is the plasmon at 12.62 eV.", "Up to 8 eV, the mean ε₂ of the transitions between bands has local peaks of 44 at 1.1 eV and 7.8 at 5.8 eV. It is already over 1 at 0.3 eV, the lowest energy that is looked at, so no onset is given. A clear window, in which it stays under 1 just above the plasmon, is looked for only where the plasmon lies under 5 eV.", "Between 0.5 and 5 eV, a small sphere of it in water absorbs with its most prominent peak at 4.45 eV, where its cross-section for each volume is 91 μm² per μm³ and ε is −2.5 + 4.8i for the polarisation that absorbs most. The sphere's plasmon needs ε₁ near −3.5 and a small ε₂.", "From 1.20 eV to 1.25 eV, ε₁ is negative for one polarisation and positive for another. But to count as hyperbolic it has to be larger in size than ε₂ in both, and no such range is 0.05 eV wide. Within that stretch it comes nearest at 1.24 eV, where ε is −0.98 + 39i along a, 0.84 + 43i along b and −0.97 + 40i along c."]}, "run_times": {"this_property": ["r²SCAN single point with independent-particle optics (12 atoms, 192 k-points, 96-point k-mesh for the optics, 192 bands, k·p interpolation between the k-points): 3.1 min on 4 vCPUs (AMD EPYC)."]}}